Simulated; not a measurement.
{"formula": "K2ZnI2Br2", "space_group": "Ama2", "property": "orbital make-up of the electronic states", "method": {"name": "r²SCAN+rVV10, with Löwdin's projections of the states", "program": "our DFT code", "known_error": "In our tests on 61 crystals, our DFT code and VASP agreed within 0.05 eV on a centre and 1 point on a share nine times in ten, but another choice of orbitals often changes a share by 10 to 60% of itself, and typically moves a centre by 0.1 eV, or by 0.3 for an early metal's d and 0.7 for a metal's p."}, "notes": ["Our DFT code projects the states on free atoms' orbitals, made orthogonal by Löwdin's method, and our own script averages over energy, so counts and shares are approximate.", "A shell's centre is the mean energy of the middle 80% of its filled states, over all its element's atoms, and its marks are the means around their 10% and 90% points. Its count includes its share of the bonds, so a formally empty shell has one too.", "In our tests against measurement (in arXiv:1505.05245 and arXiv:2007.11150), r²SCAN put the d states of Zn and Cd 1.6 to 3.2 eV too high.", "Energies are from the valence-band top, and states are counted down to −17 eV. A shell may have gaps between its marks, so its centre is a mean and needn't be a level. Weight in a distant band can pull a mark far out, and the centre too.", "The shares of the highest filled and the lowest empty state are means over any states that are degenerate with them. Those within 0.3 eV can differ, since a flatter band nearby can outweigh that state.", "These states are calculated without spin–orbit coupling, which would split Br 4p and I 5p.", "The remaining notes are on the crystal's structure and ground state.", "The gap of a halide in r²SCAN+rVV10 is typically 25 to 35% too narrow, by our tests.", "With spin–orbit coupling a gap in r²SCAN+rVV10 is usually too narrow, so it needn't be nearer the real one than the gap without."], "caution": "Some of these results are doubtful; see the notes after them.", "structure": {"cell": {"a": 11.129, "b": 11.081, "c": 8.082}, "sites": [["K", "4a", 0, 0, 0], ["K", "4b", 0.25, 0.1841, 0.452], ["Zn", "4b", 0.25, 0.2811, 0.9508], ["I", "8c", 0.058, 0.2999, 0.1336], ["Br", "4b", 0.25, 0.0836, 0.8221], ["Br", "4b", 0.25, 0.43, 0.7306]], "relaxed_in": "r²SCAN+rVV10", "starting_structure": "a guess, made by putting other elements into a structure that a learned potential had relaxed, and scaling its cell"}, "values": {"filled_shells": {"K 3p": {"electrons_per_atom": 6.0, "centre_eV": -12.35, "lower_mark_eV": -12.5, "upper_mark_eV": -12.2}, "Zn 3d": {"electrons_per_atom": 10.0, "centre_eV": -5.54, "lower_mark_eV": -5.6, "upper_mark_eV": -5.3}, "I 5p": {"electrons_per_atom": 5.6, "centre_eV": -0.8, "lower_mark_eV": -2.5, "upper_mark_eV": -0.1}, "Br 4p": {"electrons_per_atom": 5.7, "centre_eV": -1.46, "lower_mark_eV": -3.0, "upper_mark_eV": -0.4}}, "shares_within_0.3_eV_of_the_valence_band_top_percent": {"I 5p": 78, "Br 4p": 19, "Zn 3d": 1, "the rest": 1}, "shares_within_0.3_eV_of_the_conduction_band_bottom_percent": {"I 5p": 9, "Br 4p": 6, "the rest": 85}, "shares_of_the_highest_filled_state_percent": {"I 5p": 78, "Br 4p": 21, "Zn 3d": 1, "the rest": 1}, "shares_of_the_lowest_empty_state_percent": {"I 5p": 6, "Br 4p": 4, "the rest": 90}}, "ground_state": {"method": "r²SCAN+rVV10", "program": "our DFT code", "energy_above_hull_meV_per_atom": 0, "magnetic_order": "none"}, "notes_on_the_results": {"notes": ["The highest energy at which K 3p holds most of the states is −12.11 eV, and the next band begins 0.80 eV above that.", "The rest of the states lies in shells that aren't named, such as most elements' outer s, or in no orbital, as between the atoms. At the conduction-band bottom it is so large that the named shells are a poor description. Most metals' empty p shells aren't projected on, so their neighbours' counts and shares take in part of that weight."]}, "run_times": {"this_property": ["Our DFT code, r²SCAN+rVV10 single point with density of states (14 atoms, 48 k-points, 405-point k-mesh for the density of states): 84 s on 16 vCPUs (Intel Xeon)."]}}